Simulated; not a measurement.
{"formula": "KZnAs", "space_group": "P-6m2", "property": "infrared spectrum", "method": {"name": "r²SCAN+rVV10, from the harmonic vibrations at Γ and the Born charges, with the response to a field in r²SCAN", "program": "dft", "known_error": "In our tests of r²SCAN on 200 measured infrared and Raman lines of 41 crystals, half of the frequencies were within 1.6% and nine in ten within 7%, soft ones worst, but no intensity was compared with a measurement."}, "notes": ["Only a few kinds of bond are examined in naming a mode's motion, so it may also stretch others.", "The lines are at their harmonic, transverse frequencies. Stability away from Γ wasn't calculated. Intensities are areas, averaged over directions and for a mole of the formula as it's written. A relative one has the largest as 100. Brackets give the direction of the field that is absorbed. Only the main shares of the kinetic energy are given.", "The remaining notes are on the crystal's structure and ground state.", "A real form can lie above another if it is made at high pressure or temperature. DFT can also misrank two forms, as r²SCAN puts rutile above anatase, and hcp Co above bcc."], "caution": "The crystal's structure or ground state is in some doubt; see the notes after the results.", "structure": {"cell": {"a": 4.185, "c": 5.116}, "sites": [["K", "1a", 0, 0, 0], ["Zn", "1d", "1/3", "2/3", 0.5], ["As", "1f", "2/3", "1/3", 0.5]], "relaxed_in": "r²SCAN+rVV10", "starting_structure": "a calculated one from the Materials Project"}, "values": {"infrared_active_lines": 4, "strongest_line_cm-1": 248, "its_intensity_km_per_mol": 423, "total_intensity_km_per_mol": 535, "highest_polar_longitudinal_frequency_cm-1": 274, "lines": [{"frequency_cm-1": 101, "symmetry": "E′ (⊥ c)", "relative_intensity": 11, "raman_active": true, "kinetic_energy": "K 78%"}, {"frequency_cm-1": 104, "symmetry": "A2″ (∥ c)", "relative_intensity": 3, "raman_active": false, "kinetic_energy": "As 52%, Zn 46%"}, {"frequency_cm-1": 143, "symmetry": "A2″ (∥ c)", "relative_intensity": 12, "raman_active": false, "kinetic_energy": "K 77%, Zn 17%"}, {"frequency_cm-1": 248, "symmetry": "E′ (⊥ c)", "relative_intensity": 100, "raman_active": true, "kinetic_energy": "Zn 52%, As 48%", "motion": "stretches Zn–As"}]}, "ground_state": {"method": "r²SCAN+rVV10", "program": "dft", "energy_above_hull_meV_per_atom": 10, "magnetic_order": "none"}, "notes_on_the_results": {"notes": ["By symmetry, the optical modes are 2A2″, seen in infrared spectra alone; and 2E′, seen in both Raman and infrared spectra.", "The Born charges, as means over directions and each element's atoms, are 1.07 for K, 1.47 for Zn and −2.54 for As. A line's dipole needn't follow from the mean Born charges, since their principal values run from −0.19 to 2.30 for Zn and from −3.22 to −1.17 for As.", "The remaining notes are on the crystal's structure and ground state.", "The crystal lies 10 meV per atom above another structure of this formula, a measured one (COD 7221178) in space group P6_3/mmc.", "At its size, the gap in r²SCAN+rVV10 is typically 20 to 40% too narrow, by our tests, and can be under half the real one."]}, "run_times": {"this_property": ["r²SCAN+rVV10 finite-difference Γ-point phonons with their ground state (3 atoms, 384 k-points): 58 s on 4 vCPUs (Intel Xeon).", "r²SCAN DFPT permittivity and Born charges with their ground state (3 atoms, 384 k-points, 800-point k-mesh for the density and further k-points of its own for the field's response): 52 s on 4 vCPUs (AMD EPYC).", "Together these used 7.3 vCPU-minutes."]}}